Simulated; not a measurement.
{"material": "β-Al₀.₅Ga₁.₅O₃/β-Al₁.₂₅In₀.₂₅Ga₀.₅O₃ on β-Ga₂O₃(001)", "family": "junctions of β-Ga₂O₃'s alloys", "design": {"substrate": "beta-Ga2O3", "face": "001", "first": "beta-Al0.5Ga1.5O3", "second": "beta-Al1.25In0.25Ga0.5O3"}, "junction": "β-Al₀.₅Ga₁.₅O₃/β-Al₁.₂₅In₀.₂₅Ga₀.₅O₃ on β-Ga₂O₃(001)", "structure": "β-gallia", "substrate": "β-Ga₂O₃", "face": "(001)", "method": {"program": "dft", "version": "0.2.0 for most permittivities and relaxations of superlattices", "settings": "PAW at 520 eV. Each layer is relaxed in r²SCAN as a strained bulk crystal. Its band edges are those of a dielectric-dependent hybrid, which is PBE0 with its share of exact exchange set once to the inverse of the layer's electronic permittivity in r²SCAN. r²SCAN adds the shifts from a finer k-mesh and from spin–orbit coupling. The potentials at the atoms of an r²SCAN superlattice line up the two layers, whose middles are held while the interfaces relax, and the barriers are the mean of its two interfaces'."}, "check_against_measurements": {"summary": "The barrier for electrons was compared with 10 measured junctions of β-(Al,Ga)₂O₃ on β-Ga₂O₃ (Bhuiyan et al., 2020, 2021 and 2023; Wakabayashi et al., 2018), each a valence offset from photoemission plus measured gaps, with up to 52% Al, which was rounded to eighths. Its mean error was 0.07 eV in a value and 0.12 eV in a change between two junctions, but nine of the ten come from one laboratory and are uncertain by 0.15 to 0.2 eV, and four are on (100), which isn't offered here since its calculated value depends by up to 0.2 eV on where the alloy's cell is cut. The barrier for holes, on which the type of alignment rests, failed its check, and the face's effect, alloys with In or more Al, other substrates and the gaps are unchecked.", "properties": {"barrier for electrons": {"bar": "met", "least_change_taken_as_resolved": "0.2 eV"}}, "failed": {"barrier for holes": "an error in a change of 0.133 eV, against a bar of 0.06 and 0.125 for predicting no change"}}, "warnings": "An alloy is one small ordered cell, the interfaces are undoped, and the atoms don't vibrate. Whether a layer could be grown, or would relax its strain, separate or take another structure, is untested.", "definitions": "The barrier for electrons is the second layer's conduction edge less the first's, and that for holes is the first's valence edge less the second's. Of the four methods, the last is the result, and the only one that the check against measurements speaks of. The substrate only sets the lattice in the plane. Strain is positive under tension, against a lattice that in an alloy is interpolated linearly between calculated ones.", "barriers_from_the_first_layer_into_the_second_eV": {"r²SCAN": {"electrons": 0.267, "holes": 0.064}, "HSE06": {"electrons": 0.209, "holes": 0.09}, "dielectric-dependent hybrid": {"electrons": 0.285, "holes": 0.248}, "that hybrid with spin–orbit coupling": {"electrons": 0.285, "holes": 0.248}}, "calculated_alignment": "straddling (type I)", "layers": [{"material": "β-Al₀.₅Ga₁.₅O₃", "is_an_ordered_model_of_an_alloy": true, "strains_along_the_cell_vectors_in_the_plane_percent": [0.92, 1.06], "principal_strains_in_the_plane_percent": [0.92, 1.06], "strain_along_the_growth_percent": -0.59, "mean_bonds_A": {"Al–O": 1.951, "Ga–O": 1.999, "Ga–O in tetrahedra": 1.849}, "electronic_permittivity_r2scan": 3.57, "share_of_exact_exchange": 0.28, "orbitals_of_the_edges_r2scan": {"valence": {"O 2p": 0.985, "Ga 3d": 0.01}, "conduction": {"O 2s": 0.305, "O 2p": 0.045, "Al 3s": 0.077, "Ga 4s": 0.563, "Ga 4p": 0.009}}, "gap_eV": {"r²SCAN": 3.231, "HSE06": 4.358, "dielectric-dependent hybrid": 5.39, "that hybrid with spin–orbit coupling": 5.391}, "structure_before_relaxing_A": {"symbols": ["O", "O", "O", "O", "O", "O", "O", "O", "O", "O", "O", "O", "Al", "Ga", "Al", "Ga", "Ga", "Ga", "Ga", "Ga"], "cell": [[12.254, 0.0, 0.0], [0.0, 3.039, 0.0], [-1.37286, 0.0, 5.559952]], "positions": [[1.870895, 0.0, 0.611595], [7.997895, 1.5195, 0.611595], [5.725159, 0.0, 1.428908], [11.852159, 1.5195, 1.428908], [9.534118, 0.0, 2.429699], [3.407118, 1.5195, 2.429699], [1.347022, 0.0, 3.130253], [7.474022, 1.5195, 3.130253], [5.155981, 0.0, 4.131044], [-0.971019, 1.5195, 4.131044], [9.010245, 0.0, 4.948357], [2.883245, 1.5195, 4.948357], [7.656562, 0.0, 1.745825], [1.529562, 1.5195, 1.745825], [3.224578, 0.0, 3.814127], [9.351578, 1.5195, 3.814127], [10.869704, 0.0, 1.13979], [4.742704, 1.5195, 1.13979], [0.011436, 0.0, 4.420162], [6.138436, 1.5195, 4.420162]]}, "structure_after_relaxing_A": {"symbols": ["O", "O", "O", "O", "O", "O", "O", "O", "O", "O", "O", "O", "Al", "Ga", "Al", "Ga", "Ga", "Ga", "Ga", "Ga"], "cell": [[12.254, 0.0, 0.0], [0.0, 3.039, 0.0], [-1.407166, 0.0, 5.559768]], "positions": [[1.867598, 0.0, 0.611513], [7.915842, 1.5195, 0.636175], [5.770689, 0.0, 1.440242], [11.859585, 1.5195, 1.445513], [9.446113, -0.0, 2.381361], [3.41795, 1.5195, 2.460715], [1.400721, 0.0, 3.178407], [7.428883, 1.5195, 3.099052], [5.076145, -0.0, 4.119525], [-1.012752, 1.5195, 4.114254], [8.979236, -0.0, 4.948254], [2.930992, 1.5195, 4.923593], [7.609918, -0.0, 1.73803], [1.535847, 1.5195, 1.765128], [3.236915, 0.0, 3.821738], [9.310986, 1.5195, 3.79464], [10.857076, 0.0, 1.156322], [4.765318, 1.5195, 1.150138], [-0.010243, 0.0, 4.403445], [6.081516, 1.5195, 4.40963]]}}, {"material": "β-Al₁.₂₅In₀.₂₅Ga₀.₅O₃", "is_an_ordered_model_of_an_alloy": true, "strains_along_the_cell_vectors_in_the_plane_percent": [0.8, 1.13], "principal_strains_in_the_plane_percent": [0.8, 1.13], "strain_along_the_growth_percent": -0.26, "mean_bonds_A": {"In–O": 2.134, "Al–O": 1.962, "Al–O in tetrahedra": 1.788, "Ga–O in tetrahedra": 1.844}, "electronic_permittivity_r2scan": 3.31, "share_of_exact_exchange": 0.302, "orbitals_of_the_edges_r2scan": {"valence": {"O 2p": 0.978, "Al 3p": 0.013}, "conduction": {"O 2s": 0.276, "O 2p": 0.113, "In 5s": 0.172, "In 5p": 0.006, "Al 3s": 0.158, "Al 3p": 0.015, "Ga 4s": 0.255}}, "gap_eV": {"r²SCAN": 3.562, "HSE06": 4.656, "dielectric-dependent hybrid": 5.923, "that hybrid with spin–orbit coupling": 5.923}, "structure_before_relaxing_A": {"symbols": ["O", "O", "O", "O", "O", "O", "O", "O", "O", "O", "O", "O", "In", "Al", "Al", "Al", "Al", "Ga", "Al", "Ga"], "cell": [[12.254, 0.0, 0.0], [0.0, 3.039, 0.0], [-1.330361, 0.0, 5.552878]], "positions": [[1.87557, 0.0, 0.610817], [8.00257, 1.5195, 0.610817], [5.736081, 0.0, 1.42709], [11.863081, 1.5195, 1.42709], [9.55269, 0.0, 2.426608], [3.42569, 1.5195, 2.426608], [1.370949, 0.0, 3.12627], [7.497949, 1.5195, 3.12627], [5.187558, 0.0, 4.125788], [-0.939442, 1.5195, 4.125788], [9.048069, 0.0, 4.942061], [2.921069, 1.5195, 4.942061], [7.669907, 0.0, 1.743604], [1.542907, 1.5195, 1.743604], [3.253733, 0.0, 3.809274], [9.380733, 1.5195, 3.809274], [10.878416, 0.0, 1.13834], [4.751416, 1.5195, 1.13834], [0.045223, 0.0, 4.414538], [6.172223, 1.5195, 4.414538]]}, "structure_after_relaxing_A": {"symbols": ["O", "O", "O", "O", "O", "O", "O", "O", "O", "O", "O", "O", "In", "Al", "Al", "Al", "Al", "Ga", "Al", "Ga"], "cell": [[12.254, 0.0, 0.0], [0.0, 3.039, 0.0], [-1.34444, 0.0, 5.570399]], "positions": [[1.771008, -0.0, 0.628531], [8.062041, 1.5195, 0.434222], [5.576227, -0.0, 1.355261], [11.888185, 1.5195, 1.47193], [9.754545, 0.0, 2.533403], [3.273095, 1.5195, 2.394909], [1.315304, 0.0, 3.160436], [7.612996, 1.5195, 3.314046], [5.032021, -0.0, 4.028404], [-0.846893, 1.5195, 4.206352], [9.286461, 0.0, 5.048978], [2.86905, 1.5195, 4.842775], [7.683323, 0.0, 1.777602], [1.46433, 1.5195, 1.759263], [3.148393, -0.0, 3.738991], [9.542358, 1.5195, 3.937216], [10.997021, 0.0, 1.215784], [4.582564, 1.5195, 1.060501], [0.041254, 0.0, 4.460931], [6.042311, 1.5195, 4.334452]]}}], "superlattice": {"thicknesses_A": {"β-Al₀.₅Ga₁.₅O₃": 13.9, "β-Al₁.₂₅In₀.₂₅Ga₀.₅O₃": 13.9}, "atoms_held": [1, 4, 7, 10, 13, 16, 19, 21, 23, 25, 26, 28, 31, 34, 37, 39, 41, 44, 46, 48, 51, 53, 54, 56, 58, 60, 63, 66, 69, 72, 75, 78, 80, 82, 85, 88, 91, 93, 95, 98], "structure_before_relaxing_A": {"symbols": ["O", "O", "O", "O", "O", "O", "O", "O", "O", "O", "O", "O", "O", "O", "O", "O", "O", "O", "O", "O", "O", "O", "O", "O", "O", "O", "O", "O", "O", "O", "Al", "Al", "Al", "Ga", "Ga", "Ga", "Al", "Al", "Ga", "Ga", "Ga", "Ga", "Ga", "Ga", "Ga", "Ga", "Ga", "Ga", "Ga", "Ga", "O", "O", "O", "O", "O", "O", "O", "O", "O", "O", "O", "O", "O", "O", "O", "O", "O", "O", "O", "O", "O", "O", "O", "O", "O", "O", "O", "O", "O", "O", "In", "In", "Al", "Al", "Al", "Al", "Al", "Al", "Al", "Al", "Al", "Al", "Ga", "Ga", "Al", "Al", "Al", "Ga", "Ga", "Ga"], "cell": [[12.254, 0.0, 0.0], [0.0, 3.039, 0.0], [5.374985, 0.0, 27.825418]], "positions": [[1.867598, 0.0, 0.611513], [12.714432, 0.0, 6.171281], [11.307266, 0.0, 11.731049], [7.915842, 1.5195, 0.636175], [6.508676, 1.5195, 6.195943], [5.10151, 1.5195, 11.755711], [5.770689, 0.0, 1.440242], [4.363523, 0.0, 7.00001], [2.956357, 0.0, 12.559778], [11.859585, 1.5195, 1.445513], [10.452419, 1.5195, 7.005281], [9.045253, 1.5195, 12.565049], [9.446113, 0.0, 2.381361], [8.038947, 0.0, 7.941129], [6.631781, 0.0, 13.500897], [3.41795, 1.5195, 2.460715], [2.010784, 1.5195, 8.020483], [12.857618, 1.5195, 13.580251], [1.400721, 0.0, 3.178407], [12.247555, 0.0, 8.738175], [7.428883, 1.5195, 3.099052], [6.021717, 1.5195, 8.65882], [5.076145, 0.0, 4.119525], [3.668979, 0.0, 9.679293], [11.241248, 1.5195, 4.114254], [9.834082, 1.5195, 9.674022], [8.979236, 0.0, 4.948254], [7.57207, 0.0, 10.508022], [2.930992, 1.5195, 4.923593], [13.777826, 1.5195, 10.483361], [7.609918, 0.0, 1.73803], [6.202752, 0.0, 7.297798], [4.795586, 0.0, 12.857566], [1.535847, 1.5195, 1.765128], [12.382681, 1.5195, 7.324896], [10.975515, 1.5195, 12.884664], [3.236915, 0.0, 3.821738], [1.829749, 0.0, 9.381506], [9.310986, 1.5195, 3.79464], [7.90382, 1.5195, 9.354408], [10.857076, 0.0, 1.156322], [9.44991, 0.0, 6.71609], [8.042744, 0.0, 12.275858], [4.765318, 1.5195, 1.150138], [3.358152, 1.5195, 6.709906], [14.204986, 1.5195, 12.269674], [12.243757, 0.0, 4.403445], [10.836591, 0.0, 9.963213], [6.081516, 1.5195, 4.40963], [4.67435, 1.5195, 9.969398], [9.834873, 0.0, 17.313151], [8.490433, 0.0, 22.88355], [3.871906, 1.5195, 17.118842], [14.781466, 1.5195, 22.689241], [13.640092, 0.0, 18.039881], [12.295652, 0.0, 23.61028], [7.69805, 1.5195, 18.15655], [6.35361, 1.5195, 23.726949], [5.56441, 0.0, 19.218023], [16.47397, 0.0, 24.788422], [11.33696, 1.5195, 19.079529], [9.99252, 1.5195, 24.649928], [10.723609, 0.0, 14.274657], [9.379169, 0.0, 19.845056], [8.034729, 0.0, 25.415455], [4.767301, 1.5195, 14.428267], [15.676861, 1.5195, 19.998666], [14.332421, 1.5195, 25.569065], [14.440326, 0.0, 15.142625], [13.095886, 0.0, 20.713024], [11.751446, 0.0, 26.283423], [8.561412, 1.5195, 15.320573], [7.216972, 1.5195, 20.890972], [5.872532, 1.5195, 26.461371], [6.440766, 0.0, 16.163199], [5.096326, 0.0, 21.733598], [16.005886, 0.0, 27.303997], [12.277355, 1.5195, 15.956996], [10.932915, 1.5195, 21.527395], [9.588475, 1.5195, 27.097794], [15.747188, 0.0, 18.462222], [14.402748, 0.0, 24.032621], [9.528195, 1.5195, 18.443883], [8.183755, 1.5195, 24.014282], [12.556698, 0.0, 14.853212], [11.212258, 0.0, 20.423611], [9.867818, 0.0, 25.99401], [6.696663, 1.5195, 15.051437], [5.352223, 1.5195, 20.621836], [16.261783, 1.5195, 26.192235], [6.806886, 0.0, 17.900404], [5.462446, 0.0, 23.470803], [12.646429, 1.5195, 17.745121], [11.301989, 1.5195, 23.31552], [9.449559, 0.0, 15.575152], [8.105119, 0.0, 21.145551], [6.760679, 0.0, 26.71595], [3.196616, 1.5195, 15.448673], [14.106176, 1.5195, 21.019072], [12.761736, 1.5195, 26.589471]]}, "structure_after_relaxing_A": {"symbols": ["O", "O", "O", "O", "O", "O", "O", "O", "O", "O", "O", "O", "O", "O", "O", "O", "O", "O", "O", "O", "O", "O", "O", "O", "O", "O", "O", "O", "O", "O", "Al", "Al", "Al", "Ga", "Ga", "Ga", "Al", "Al", "Ga", "Ga", "Ga", "Ga", "Ga", "Ga", "Ga", "Ga", "Ga", "Ga", "Ga", "Ga", "O", "O", "O", "O", "O", "O", "O", "O", "O", "O", "O", "O", "O", "O", "O", "O", "O", "O", "O", "O", "O", "O", "O", "O", "O", "O", "O", "O", "O", "O", "In", "In", "Al", "Al", "Al", "Al", "Al", "Al", "Al", "Al", "Al", "Al", "Ga", "Ga", "Al", "Al", "Al", "Ga", "Ga", "Ga"], "cell": [[12.254, 0.0, 0.0], [0.0, 3.039, 0.0], [5.374985, 0.0, 27.825418]], "positions": [[1.836434, -0.0, 0.559211], [12.714432, 0.0, 6.171281], [11.280423, -0.0, 11.745037], [7.891511, 1.5195, 0.646054], [6.508676, 1.5195, 6.195943], [5.154151, 1.5195, 11.777965], [5.759899, -0.0, 1.410434], [4.363523, 0.0, 7.00001], [3.005066, 0.0, 12.59288], [11.861932, 1.5195, 1.497198], [10.452419, 1.5195, 7.005281], [9.022136, 1.5195, 12.546779], [9.441535, -0.0, 2.374379], [8.038947, 0.0, 7.941129], [6.69157, 0.0, 13.607613], [3.409855, 1.5195, 2.44151], [2.010784, 1.5195, 8.020483], [12.838892, 1.5195, 13.549838], [1.402323, 0.0, 3.173423], [12.247555, 0.0, 8.738175], [7.424584, 1.5195, 3.098913], [6.021717, 1.5195, 8.65882], [5.075032, -0.0, 4.106392], [3.668979, 0.0, 9.679293], [11.235449, 1.5195, 4.131278], [9.834082, 1.5195, 9.674022], [8.979236, 0.0, 4.948254], [7.561609, -0.0, 10.512111], [2.930992, 1.5195, 4.923593], [13.792424, 1.5195, 10.493867], [7.59887, -0.0, 1.753954], [6.202752, 0.0, 7.297798], [4.877276, 0.0, 12.906187], [1.536949, 1.5195, 1.735299], [12.382681, 1.5195, 7.324896], [10.927241, 1.5195, 12.897026], [3.226537, -0.0, 3.817657], [1.829749, 0.0, 9.381506], [9.316695, 1.5195, 3.796468], [7.90382, 1.5195, 9.354408], [10.875989, 0.0, 1.168511], [9.44991, 0.0, 6.71609], [8.02205, -0.0, 12.289223], [4.748004, 1.5195, 1.128216], [3.358152, 1.5195, 6.709906], [14.232745, 1.5195, 12.276255], [12.243757, 0.0, 4.403445], [10.833513, -0.0, 9.972362], [6.081516, 1.5195, 4.40963], [4.683996, 1.5195, 9.988565], [9.805366, -0.0, 17.294379], [8.490433, 0.0, 22.88355], [3.914608, 1.5195, 17.113959], [14.781466, 1.5195, 22.689241], [13.640092, 0.0, 18.039881], [12.285809, -0.0, 23.599869], [7.69805, 1.5195, 18.15655], [6.359969, 1.5195, 23.743181], [5.56441, 0.0, 19.218023], [16.457413, -0.0, 24.756905], [11.33696, 1.5195, 19.079529], [10.011477, 1.5195, 24.674853], [10.766333, 0.0, 14.327996], [9.379169, 0.0, 19.845056], [8.06309, 0.0, 25.433686], [4.734958, 1.5195, 14.267756], [15.676861, 1.5195, 19.998666], [14.314369, 1.5195, 25.585481], [14.48671, 0.0, 15.202823], [13.095886, 0.0, 20.713024], [11.812935, 0.0, 26.315669], [8.503563, 1.5195, 15.25424], [7.216972, 1.5195, 20.890972], [5.847842, 1.5195, 26.448595], [6.392847, -0.0, 16.142847], [5.096326, 0.0, 21.733598], [15.934815, -0.0, 27.198715], [12.305198, 1.5195, 15.970277], [10.932915, 1.5195, 21.527395], [9.68401, 1.5195, 27.162114], [15.747188, 0.0, 18.462222], [14.3643, -0.0, 24.035827], [9.528195, 1.5195, 18.443883], [8.205037, 1.5195, 24.025351], [12.63106, 0.0, 14.890434], [11.212258, 0.0, 20.423611], [9.918913, 0.0, 26.042722], [6.593918, 1.5195, 15.008756], [5.352223, 1.5195, 20.621836], [16.241924, 1.5195, 26.121848], [6.796148, -0.0, 17.88629], [5.462446, 0.0, 23.470803], [12.655116, 1.5195, 17.751554], [11.301989, 1.5195, 23.31552], [9.409461, -0.0, 15.5548], [8.105119, 0.0, 21.145551], [6.751468, -0.0, 26.677882], [3.261723, 1.5195, 15.421571], [14.106176, 1.5195, 21.019072], [12.799922, 1.5195, 26.708367]]}}, "run_times": ["r²SCAN relaxation of a strained layer in the DFT code, 2 runs (20 atoms): 18 to 57 s each on 16 vCPUs (AMD EPYC, Intel Xeon).", "r²SCAN bands and permittivity of a strained layer in the DFT code, 2 runs (20 atoms): 68 to 69 s each on 16 vCPUs (AMD EPYC).", "r²SCAN, HSE06, dielectric-dependent hybrid and spin–orbit levels of a strained layer in the DFT code, 2 runs (20 atoms): 55 to 156 s each on 16 vCPUs (AMD EPYC).", "r²SCAN relaxation of the superlattice (100 atoms): 66 s on 16 vCPUs (AMD EPYC)."]}